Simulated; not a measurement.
{"material": "TaSi2", "structure_type": "C40", "space_group": "P6_222 (180)", "method": "Plane-wave PAW DFT, on a perfect, fully ordered crystal. r²SCAN, PBEsol and RPBE each relaxed it at 0 K within its space group, and searched its primitive cell for a lower electronic or magnetic state. Each keeps its own lattice. The main method is r²SCAN, whose lattice and moments any further method takes, with no such search. Spin–orbit coupling is left out unless it's named. The linearised Boltzmann equation was solved with harmonic phonons and their couplings from density-functional perturbation theory. It leaves out thermal expansion, anharmonicity, defects, and scattering by other electrons or by spins. A mean resistivity is that of the mean conductivity. A mean free path is the Fermi surface's ρλ over the resistivity, unless it's weighted by the current.", "lab_check": "This method missed its lab check. At room temperature the main method differed from the measured phonon-limited resistivities of 10 compounds by a factor of 1.6 on average (7 too low). Studies of one compound can differ by 70%. It differed from 16 less certain values, most of which include defects' resistance, by a factor of 1.9 on average (15 too low).", "conventional_cell_by_method": {"r²SCAN": {"a_A": 4.7767, "c_A": 6.5566}, "PBEsol": {"a_A": 4.7594, "c_A": 6.5553}, "RPBE": {"a_A": 4.8282, "c_A": 6.6267}}, "primitive_cell_in_r²SCAN": {"vectors_A": [[4.7767, 0.0, 0.0], [-2.3884, 4.1368, 0.0], [0.0, 0.0, 6.5566]], "fractional_sites": [["Ta", 0.0, 0.5, 0.1667], ["Ta", 0.5, 0.5, 0.8333], ["Ta", 0.5, 0.0, 0.5], ["Si", 0.8416, 0.6832, 0.5], ["Si", 0.1584, 0.8416, 0.8333], ["Si", 0.6832, 0.8416, 0.1667], ["Si", 0.1584, 0.3168, 0.5], ["Si", 0.8416, 0.1584, 0.8333], ["Si", 0.3168, 0.1584, 0.1667]]}, "by_method": {"r²SCAN": {"resistivity_uohm_cm": {"295 K": {"along a": 37.4, "along c": 20.5, "mean": 29.4}, "373 K": {"along a": 49.8, "along c": 27.3, "mean": 39.1}, "673 K": {"along a": 96.3, "along c": 53.4, "mean": 76.0}}, "at_295_K": {"mean_free_path_nm": {"along a": 5.16, "along c": 10.0}, "current_weighted_mean_free_path_nm": {"along a": 6.09, "along c": 13.4}}, "on_the_0_K_Fermi_surface": {"electron_phonon_coupling": 0.391, "transport_coupling": {"along a": 0.395, "along c": 0.343}, "log_mean_phonon_meV": 23.1, "squared_plasma_energy_eV2": {"along a": 11.3, "along c": 17.9}}}, "PBEsol": {"resistivity_uohm_cm": {"295 K": {"along a": 39.9, "along c": 22.2, "mean": 31.6}, "373 K": {"along a": 52.9, "along c": 29.6, "mean": 41.9}, "673 K": {"along a": 100.0, "along c": 56.8, "mean": 79.8}}, "at_295_K": {"mean_free_path_nm": {"along a": 4.77, "along c": 8.89}, "current_weighted_mean_free_path_nm": {"along a": 5.65, "along c": 12.0}}, "on_the_0_K_Fermi_surface": {"electron_phonon_coupling": 0.387, "transport_coupling": {"along a": 0.385, "along c": 0.344}, "log_mean_phonon_meV": 23.1, "squared_plasma_energy_eV2": {"along a": 10.4, "along c": 16.9}}}, "RPBE": {"resistivity_uohm_cm": {"295 K": {"along a": 42.1, "along c": 24.3, "mean": 33.8}, "373 K": {"along a": 55.8, "along c": 32.3, "mean": 44.9}, "673 K": {"along a": 106.0, "along c": 62.2, "mean": 85.8}}, "at_295_K": {"mean_free_path_nm": {"along a": 4.62, "along c": 8.47}, "current_weighted_mean_free_path_nm": {"along a": 5.49, "along c": 11.6}}, "on_the_0_K_Fermi_surface": {"electron_phonon_coupling": 0.396, "transport_coupling": {"along a": 0.396, "along c": 0.351}, "log_mean_phonon_meV": 21.8, "squared_plasma_energy_eV2": {"along a": 10.3, "along c": 15.9}}}, "r²SCAN with spin–orbit coupling": {"resistivity_uohm_cm": {"295 K": {"along a": 39.4, "along c": 21.7, "mean": 31.0}, "373 K": {"along a": 52.2, "along c": 28.8, "mean": 41.1}, "673 K": {"along a": 99.9, "along c": 55.6, "mean": 79.0}}, "at_295_K": {"mean_free_path_nm": {"along a": 4.94, "along c": 9.77}, "current_weighted_mean_free_path_nm": {"along a": 5.86, "along c": 13.1}}, "on_the_0_K_Fermi_surface": {"electron_phonon_coupling": 0.4, "transport_coupling": {"along a": 0.401, "along c": 0.352}, "log_mean_phonon_meV": 23.2, "squared_plasma_energy_eV2": {"along a": 10.9, "along c": 17.3}}}}, "mean_resistivity_at_295_K": {"range_across_methods_as_percent_of_their_mean": 14.0, "over_copper's_in_the_same_functional": {"r²SCAN": 17.7, "PBEsol": 19.5, "RPBE": 18.1, "r²SCAN with spin–orbit coupling": 18.7}}, "convergence_in_r²SCAN_at_295_K": {"meshes": {"electrons": [16, 16, 8], "phonons": [4, 4, 2], "scattering": [16, 16, 8]}, "compared_with": "only a scattering mesh of half the divisions", "largest_change_of_the_resistivity_along_an_axis_percent": 0.4}, "run_times": ["r²SCAN relaxation of the crystal, with a search for lower electronic states, in the DFT code (9 atoms): 90 s on 16 vCPUs (AMD EPYC).", "PBEsol relaxation of the crystal, with a search for lower electronic states, in the DFT code (9 atoms): 29 s on 32 vCPUs (AMD EPYC).", "RPBE relaxation of the crystal, with a search for lower electronic states, in the DFT code (9 atoms): 29 s on 32 vCPUs (AMD EPYC).", "r²SCAN phonons and phonon-limited resistivity, in the DFT code, 2 runs (9 atoms): 1,890 to 2,003 s each on 32 vCPUs (AMD EPYC).", "PBEsol phonons and phonon-limited resistivity, in the DFT code, 2 runs (9 atoms): 549 to 580 s each on 32 vCPUs (AMD EPYC).", "RPBE phonons and phonon-limited resistivity, in the DFT code, 2 runs (9 atoms): 608 to 736 s each on 32 vCPUs (AMD EPYC).", "r²SCAN with spin–orbit coupling phonons and phonon-limited resistivity, in the DFT code, 2 runs (9 atoms): 13,898 to 14,196 s each on 32 vCPUs (AMD EPYC)."]}